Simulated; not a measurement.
{"formula": "Nb2RhPt", "space_group": "P4/mmm", "property": "plasma frequency and Fermi velocity", "method": {"name": "r²SCAN", "program": "The DFT code and BoltzTraP2 26.3.1", "known_error": "In our tests on 28 metals, its plasma frequencies missed the measured ones by 13% in the median and were mostly too high, most of all in the magnets Fe and FeSn, at 1.7 and 2.6 times the measured."}, "notes": ["BoltzTraP2 interpolated the bands from 294 irreducible k-points. The sums over the Fermi surface are at 300 K, without spin–orbit coupling. The plasma frequency is Drude's, unscreened. All electrons are taken to have one mean free path λ, which isn't calculated. Correlations that make electrons heavier are left out."], "structure": {"cell": {"a": 3.987, "c": 3.995}, "sites": [["Nb", "2e", 0, 0.5, 0.5], ["Rh", "1a", 0, 0, 0], ["Pt", "1c", 0.5, 0.5, 0]], "relaxed_in": "r²SCAN", "starting_structure": "a calculated one from the Alexandria database"}, "values": {"plasma_frequency_eV": 6.96, "rms_fermi_velocity_1e5_m_per_s": 6.44, "resistivity_times_mean_free_path_1e-16_ohm_m2": 6.99, "lowest_plasma_frequency_eV": 6.86, "highest_plasma_frequency_eV": 7.16, "resistivity_times_mean_free_path_along_best_axis_1e-16_ohm_m2": 6.83, "resistivity_times_mean_free_path_along_worst_axis_1e-16_ohm_m2": 7.07}, "ground_state": {"method": "r²SCAN", "program": "dft", "energy_above_hull_meV_per_atom": 0, "magnetic_order": "none"}, "notes_on_the_results": {"notes": ["The plasma frequency is 6.86 eV in the ab plane and 7.16 along c, with a root mean square of 6.96. On their own k-mesh, these sums have 0.71 states per eV and atom at the Fermi level.", "The resistivity times λ is 7.07 × 10⁻¹⁶ Ω m² in the ab plane and 6.83 along c, with a harmonic mean of 6.99."]}, "run_times": {"this_property": ["r²SCAN single point with band energies, 3 runs (4 atoms, 686 k-points): from 6 s (bands at 320 k-points) to 13 s (bands at 294 k-points) on 4 vCPUs, summing to 28 s.", "BoltzTraP2, band interpolation and Boltzmann transport, 2 runs (4 atoms, 5 bands): 14 s (115 irreducible k-points) and 19 s (294 irreducible k-points) on 4 vCPUs (Intel Xeon).", "Together these used 4.1 vCPU-minutes."]}}